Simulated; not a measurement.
{"material": "amorphous Al₀.₅Si₀.₅O₁.₂₇N₀.₃₂ on 4H-SiC", "family": "amorphous insulators on GaN and silicon carbide", "design": {"channel": "4H-SiC", "host": "Al", "guest": "Si", "share": 0.5, "nitrogen": 0.2}, "what": "one periodic stack of amorphous Al₀.₅Si₀.₅O₁.₂₇N₀.₃₂ and 4H-SiC(0001), with two interfaces", "formula": "Al22C120H24N16O65Si142", "method": "Quenched from the melt with the learned potential PET-MAD, and partly relaxed in r²SCAN with the channel's inner planes held. The barriers use this stack's line-up, HSE06 edges for the channel, and dielectric-dependent PBE0 edges for the vibrating glass. The channel is two mirrored halves, whose backs are capped with hydrogen and face each other across a gap.", "check_against_measurements": {"summary": "Barriers for holes were compared with 18 photoemission values from three groups, mostly of simple oxides on GaN. A change of insulator within one group's values was 0.63 eV off, against 1.03 eV for predicting no change, but among the metal oxides alone it was hardly better than predicting no change. Barriers for electrons failed the same check (1.6 eV off, no better than no change), and oxynitrides, the interface's own dipole and the other properties are unchecked.", "properties": {"barrier for holes": {"bar": "missed, with an error in a change of 0.63 eV, where 0.5 was allowed and predicting no change gives 1.03", "least_change_taken_as_resolved": "0.65 eV"}}, "failed": {"barrier for electrons": "an error in a change of 1.63 eV, against a bar of 0.50 and 1.60 for predicting no change"}}, "known_limit": "Against 12 measured cases on GaN and SiC, ten of this method's conduction edges were within about 0.8 eV, as often high as low. MgO's was about 3 eV too low, and that of an oxide of Al and Ti 1.5 eV too high. So a change in the barrier for electrons between insulators was no better than predicting none.", "caveats": ["By our own rule, a cell is partly crystallised if its cations' strongest Bragg peak is over half a perfect crystal's. Glassy ones have 0.15 to 0.4 of it, and some lie between.", "The hybrid's gaps of these glasses can miss those of real films by about 2 eV either way. Silica's is 9.9 eV against a measured 8.9 (Afanas'ev and Stesmans, 2000), and MgO's barriers on GaN are 2.3 eV for holes and 0.1 for electrons, against a measured 1.2 and 2.8 (Supardan and colleagues, 2019)."], "against_photoemission": "This very pair wasn't compared. In the check's Al₂O₃ on 4H-SiC, the insulator's conduction edge over the channel's valence edge is 0.82 eV below one group's measured value, and the barrier for holes is 0.71 eV above one group's measured value. In the check's Al₂Hf₂O₇ on 4H-SiC, the insulator's conduction edge over the channel's valence edge is 0.24 eV below one group's measured value, and the barrier for holes is 1.01 eV above one group's measured value. In the check's SiO₂ on 4H-SiC, the insulator's conduction edge over the channel's valence edge is 0.13 eV above one group's measured value, and the barrier for holes is 0.88 eV above one group's measured value. Nitrogen moves the valence edge, and this design may miss by another amount.", "quench_ps": 13.8, "partly_crystallised": false, "strongest_bragg_peak_of_the_cations": 0.206, "barriers_ev": {"electrons": 1.001, "holes": 2.753}, "r2scan_gap_at_one_k_point_ev": 2.366, "largest_force_left_ev_angstrom": 0.092, "structure_from_learned_potential": {"lattice_angstrom": [[9.228, 5.328, 0.0], [-9.228, 5.328, 0.0], [0.0, 0.0, 44.53]], "sites_fractional": [["Si", 0.0047, 0.4974, 0.6171], ["Si", 0.1682, 0.8373, 0.6145], ["Si", 0.9976, 0.9996, 0.6131], ["Si", 0.1675, 0.33, 0.6171], ["Si", 0.3373, 0.6729, 0.616], ["Si", 0.3303, 0.1726, 0.6139], ["Si", 0.504, 0.5056, 0.6156], ["Si", 0.6706, 0.8382, 0.6163], ["Si", 0.504, 0.0063, 0.616], ["Si", 0.6625, 0.3339, 0.6137], ["Si", 0.8398, 0.668, 0.6155], ["Si", 0.833, 0.167, 0.6156], ["C", 0.168, 0.6688, 0.6019], ["C", 0.3343, 0.0041, 0.6017], ["C", 0.1642, 0.1675, 0.6], ["C", 0.3339, 0.5022, 0.6029], ["C", 0.5032, 0.8376, 0.6019], ["C", 0.4988, 0.3369, 0.6002], ["C", 0.6717, 0.6714, 0.6018], ["C", 0.832, 0.0023, 0.6006], ["C", 0.6686, 0.1702, 0.6012], ["C", 0.8357, 0.4978, 0.6018], ["C", 0.0022, 0.8341, 0.6004], ["C", 0.0023, 0.3326, 0.6024], ["Si", 0.1666, 0.6668, 0.5591], ["Si", 0.3333, 0.0005, 0.5589], ["Si", 0.1662, 0.1673, 0.5583], ["Si", 0.3332, 0.5003, 0.5596], ["Si", 0.5007, 0.834, 0.5593], ["Si", 0.4998, 0.3341, 0.5583], ["Si", 0.6676, 0.6678, 0.5593], ["Si", 0.8325, 0.0003, 0.5586], ["Si", 0.6671, 0.1672, 0.5588], ["Si", 0.8339, 0.4993, 0.5591], ["Si", 0.0003, 0.8331, 0.5584], ["Si", 0.0004, 0.3332, 0.5594], ["C", 0.1667, 0.5, 0.5449], ["C", 0.3333, 0.8333, 0.5449], ["C", 0.1667, 1.0, 0.5449], ["C", 0.3333, 0.3333, 0.5449], ["C", 0.5, 0.6667, 0.5449], ["C", 0.5, 0.1667, 0.5449], ["C", 0.6667, 0.5, 0.5449], ["C", 0.8333, 0.8333, 0.5449], ["C", 0.6667, 1.0, 0.5449], ["C", 0.8333, 0.3333, 0.5449], ["C", 0.0, 0.6667, 0.5449], ["C", 0.0, 0.1667, 0.5449], ["Si", 0.1667, 0.5, 0.5023], ["Si", 0.3333, 0.8333, 0.5023], ["Si", 0.1667, 1.0, 0.5023], ["Si", 0.3333, 0.3333, 0.5023], ["Si", 0.5, 0.6667, 0.5023], ["Si", 0.5, 0.1667, 0.5023], ["Si", 0.6667, 0.5, 0.5023], ["Si", 0.8333, 0.8333, 0.5023], ["Si", 0.6667, 1.0, 0.5023], ["Si", 0.8333, 0.3333, 0.5023], ["Si", 0.0, 0.6667, 0.5023], ["Si", 0.0, 0.1667, 0.5023], ["C", 0.1667, 0.6667, 0.4882], ["C", 0.3333, 0.0, 0.4882], ["C", 0.1667, 0.1667, 0.4882], ["C", 0.3333, 0.5, 0.4882], ["C", 0.5, 0.8333, 0.4882], ["C", 0.5, 0.3333, 0.4882], ["C", 0.6667, 0.6667, 0.4882], ["C", 0.8333, 0.0, 0.4882], ["C", 0.6667, 0.1667, 0.4882], ["C", 0.8333, 0.5, 0.4882], ["C", 0.0, 0.8333, 0.4882], ["C", 0.0, 0.3333, 0.4882], ["Si", 0.1667, 0.6667, 0.4458], ["Si", 0.3333, 0.0, 0.4458], ["Si", 0.1667, 0.1667, 0.4458], ["Si", 0.3333, 0.5, 0.4458], ["Si", 0.5, 0.8333, 0.4458], ["Si", 0.5, 0.3333, 0.4458], ["Si", 0.6667, 0.6667, 0.4458], ["Si", 0.8333, 0.0, 0.4458], ["Si", 0.6667, 0.1667, 0.4458], ["Si", 0.8333, 0.5, 0.4458], ["Si", 0.0, 0.8333, 0.4458], ["Si", 0.0, 0.3333, 0.4458], ["C", 1.0, 0.5, 0.4318], ["C", 0.1667, 0.8333, 0.4318], ["C", 0.0, 0.0, 0.4318], ["C", 0.1667, 0.3333, 0.4318], ["C", 0.3333, 0.6667, 0.4318], ["C", 0.3333, 0.1667, 0.4318], ["C", 0.5, 0.5, 0.4318], ["C", 0.6667, 0.8333, 0.4318], ["C", 0.5, 1.0, 0.4318], ["C", 0.6667, 0.3333, 0.4318], ["C", 0.8333, 0.6667, 0.4318], ["C", 0.8333, 0.1667, 0.4318], ["Si", 1.0, 0.5, 0.3892], ["Si", 0.1667, 0.8333, 0.3892], ["Si", 0.0, 0.0, 0.3892], ["Si", 0.1667, 0.3333, 0.3892], ["Si", 0.3333, 0.6667, 0.3892], ["Si", 0.3333, 0.1667, 0.3892], ["Si", 0.5, 0.5, 0.3892], ["Si", 0.6667, 0.8333, 0.3892], ["Si", 0.5, 1.0, 0.3892], ["Si", 0.6667, 0.3333, 0.3892], ["Si", 0.8333, 0.6667, 0.3892], ["Si", 0.8333, 0.1667, 0.3892], ["C", 0.1667, 0.6667, 0.3751], ["C", 0.3333, 0.0, 0.3751], ["C", 0.1667, 0.1667, 0.3751], ["C", 0.3333, 0.5, 0.3751], ["C", 0.5, 0.8333, 0.3751], ["C", 0.5, 0.3333, 0.3751], ["C", 0.6667, 0.6667, 0.3751], ["C", 0.8333, 0.0, 0.3751], ["C", 0.6667, 0.1667, 0.3751], ["C", 0.8333, 0.5, 0.3751], ["C", 0.0, 0.8333, 0.3751], ["C", 0.0, 0.3333, 0.3751], ["H", 0.1667, 0.6667, 0.351], ["H", 0.3333, 0.0, 0.351], ["H", 0.1667, 0.1667, 0.351], ["H", 0.3333, 0.5, 0.351], ["H", 0.5, 0.8333, 0.351], ["H", 0.5, 0.3333, 0.351], ["H", 0.6667, 0.6667, 0.351], ["H", 0.8333, 0.0, 0.351], ["H", 0.6667, 0.1667, 0.351], ["H", 0.8333, 0.5, 0.351], ["H", 0.0, 0.8333, 0.351], ["H", 0.0, 0.3333, 0.351], ["Si", 0.9986, 0.4982, 0.9985], ["Si", 0.1668, 0.8359, 0.9993], ["Si", 0.0037, 0.0025, 0.9999], ["Si", 0.1716, 0.3385, 0.9997], ["Si", 0.3341, 0.6665, 0.0006], ["Si", 0.3335, 0.1669, 0.9997], ["Si", 0.5001, 0.5024, 0.0016], ["Si", 0.6691, 0.8392, 0.9991], ["Si", 0.5031, 0.0038, 0.0007], ["Si", 0.6634, 0.3305, 0.0001], ["Si", 0.8329, 0.6679, 0.9992], ["Si", 0.8374, 0.1696, 0.999], ["C", 0.1658, 0.6677, 0.0126], ["C", 0.3344, 0.0005, 0.0143], ["C", 0.1689, 0.1698, 0.0137], ["C", 0.3344, 0.5023, 0.0159], ["C", 0.501, 0.8356, 0.0135], ["C", 0.4991, 0.3339, 0.0142], ["C", 0.6681, 0.6709, 0.0134], ["C", 0.8364, 0.0012, 0.0138], ["C", 0.669, 0.1683, 0.0148], ["C", 0.8319, 0.4995, 0.0128], ["C", 0.9999, 0.8334, 0.0139], ["C", 0.0032, 0.3358, 0.0135], ["Si", 0.1662, 0.6668, 0.0559], ["Si", 0.3335, 0.0, 0.0566], ["Si", 0.1672, 0.1674, 0.0563], ["Si", 0.3331, 0.5001, 0.0572], ["Si", 0.5004, 0.8339, 0.0564], ["Si", 0.4994, 0.3329, 0.0566], ["Si", 0.6673, 0.6681, 0.0563], ["Si", 0.834, 0.0001, 0.0562], ["Si", 0.6671, 0.167, 0.0566], ["Si", 0.8331, 0.4997, 0.056], ["Si", 0.9998, 0.8332, 0.0563], ["Si", 0.0006, 0.3338, 0.056], ["C", 0.1667, 0.5, 0.0706], ["C", 0.3333, 0.8333, 0.0706], ["C", 0.1667, 1.0, 0.0706], ["C", 0.3333, 0.3333, 0.0706], ["C", 0.5, 0.6667, 0.0706], ["C", 0.5, 0.1667, 0.0706], ["C", 0.6667, 0.5, 0.0706], ["C", 0.8333, 0.8333, 0.0706], ["C", 0.6667, 1.0, 0.0706], ["C", 0.8333, 0.3333, 0.0706], ["C", 0.0, 0.6667, 0.0706], ["C", 0.0, 0.1667, 0.0706], ["Si", 0.1667, 0.5, 0.1131], ["Si", 0.3333, 0.8333, 0.1131], ["Si", 0.1667, 1.0, 0.1131], ["Si", 0.3333, 0.3333, 0.1131], ["Si", 0.5, 0.6667, 0.1131], ["Si", 0.5, 0.1667, 0.1131], ["Si", 0.6667, 0.5, 0.1131], ["Si", 0.8333, 0.8333, 0.1131], ["Si", 0.6667, 1.0, 0.1131], ["Si", 0.8333, 0.3333, 0.1131], ["Si", 0.0, 0.6667, 0.1131], ["Si", 0.0, 0.1667, 0.1131], ["C", 0.1667, 0.6667, 0.1272], ["C", 0.3333, 0.0, 0.1272], ["C", 0.1667, 0.1667, 0.1272], ["C", 0.3333, 0.5, 0.1272], ["C", 0.5, 0.8333, 0.1272], ["C", 0.5, 0.3333, 0.1272], ["C", 0.6667, 0.6667, 0.1272], ["C", 0.8333, 0.0, 0.1272], ["C", 0.6667, 0.1667, 0.1272], ["C", 0.8333, 0.5, 0.1272], ["C", 0.0, 0.8333, 0.1272], ["C", 0.0, 0.3333, 0.1272], ["Si", 0.1667, 0.6667, 0.1696], ["Si", 0.3333, 0.0, 0.1696], ["Si", 0.1667, 0.1667, 0.1696], ["Si", 0.3333, 0.5, 0.1696], ["Si", 0.5, 0.8333, 0.1696], ["Si", 0.5, 0.3333, 0.1696], ["Si", 0.6667, 0.6667, 0.1696], ["Si", 0.8333, 0.0, 0.1696], ["Si", 0.6667, 0.1667, 0.1696], ["Si", 0.8333, 0.5, 0.1696], ["Si", 0.0, 0.8333, 0.1696], ["Si", 0.0, 0.3333, 0.1696], ["C", 1.0, 0.5, 0.1836], ["C", 0.1667, 0.8333, 0.1836], ["C", 0.0, 0.0, 0.1836], ["C", 0.1667, 0.3333, 0.1836], ["C", 0.3333, 0.6667, 0.1836], ["C", 0.3333, 0.1667, 0.1836], ["C", 0.5, 0.5, 0.1836], ["C", 0.6667, 0.8333, 0.1836], ["C", 0.5, 1.0, 0.1836], ["C", 0.6667, 0.3333, 0.1836], ["C", 0.8333, 0.6667, 0.1836], ["C", 0.8333, 0.1667, 0.1836], ["Si", 1.0, 0.5, 0.2262], ["Si", 0.1667, 0.8333, 0.2262], ["Si", 0.0, 0.0, 0.2262], ["Si", 0.1667, 0.3333, 0.2262], ["Si", 0.3333, 0.6667, 0.2262], ["Si", 0.3333, 0.1667, 0.2262], ["Si", 0.5, 0.5, 0.2262], ["Si", 0.6667, 0.8333, 0.2262], ["Si", 0.5, 1.0, 0.2262], ["Si", 0.6667, 0.3333, 0.2262], ["Si", 0.8333, 0.6667, 0.2262], ["Si", 0.8333, 0.1667, 0.2262], ["C", 0.1667, 0.6667, 0.2403], ["C", 0.3333, 0.0, 0.2403], ["C", 0.1667, 0.1667, 0.2403], ["C", 0.3333, 0.5, 0.2403], ["C", 0.5, 0.8333, 0.2403], ["C", 0.5, 0.3333, 0.2403], ["C", 0.6667, 0.6667, 0.2403], ["C", 0.8333, 0.0, 0.2403], ["C", 0.6667, 0.1667, 0.2403], ["C", 0.8333, 0.5, 0.2403], ["C", 0.0, 0.8333, 0.2403], ["C", 0.0, 0.3333, 0.2403], ["H", 0.1667, 0.6667, 0.2644], ["H", 0.3333, 0.0, 0.2644], ["H", 0.1667, 0.1667, 0.2644], ["H", 0.3333, 0.5, 0.2644], ["H", 0.5, 0.8333, 0.2644], ["H", 0.5, 0.3333, 0.2644], ["H", 0.6667, 0.6667, 0.2644], ["H", 0.8333, 0.0, 0.2644], ["H", 0.6667, 0.1667, 0.2644], ["H", 0.8333, 0.5, 0.2644], ["H", 0.0, 0.8333, 0.2644], ["H", 0.0, 0.3333, 0.2644], ["O", 0.5719, 0.6588, 0.8628], ["N", 0.0288, 0.502, 0.6562], ["O", 0.926, 0.0125, 0.8686], ["O", 0.9017, 0.0748, 0.7542], ["O", 0.1659, 0.8351, 0.6532], ["Al", 0.6033, 0.4797, 0.8243], ["O", 0.8561, 0.2268, 0.8565], ["O", 0.952, 0.6223, 0.9164], ["O", 0.6239, 0.862, 0.7588], ["Si", 0.1081, 0.4945, 0.7768], ["Si", 0.1675, 0.9994, 0.9474], ["Si", 0.5609, 0.1799, 0.6758], ["O", 0.0257, 0.8146, 0.7591], ["O", 0.6785, 0.4043, 0.8009], ["Si", 0.1652, 0.9707, 0.7739], ["N", 0.1652, 0.3191, 0.6563], ["Si", 0.8148, 0.1855, 0.6881], ["Al", 0.2777, 0.4386, 0.73], ["Al", 0.981, 0.3398, 0.8274], ["O", 0.3171, 0.1882, 0.65], ["O", 0.5936, 0.6322, 0.8064], ["Si", 0.3481, 0.5104, 0.9505], ["O", 0.6319, 0.3074, 0.9636], ["N", 0.3334, 0.1438, 0.9603], ["O", 0.009, 0.7099, 0.7074], ["O", 0.6931, 0.1431, 0.7546], ["N", 0.2428, 0.4215, 0.8585], ["Al", 0.5888, 0.6882, 0.7681], ["O", 0.6621, 0.5227, 0.9149], ["Si", 0.1, 0.4137, 0.677], ["O", 0.504, 0.1493, 0.9134], ["N", 0.7116, 0.2547, 0.698], ["N", 0.9393, 0.4052, 0.7918], ["O", 0.1886, 0.5214, 0.8103], ["O", 0.8401, 0.7889, 0.9089], ["Al", 0.3338, 0.9447, 0.6757], ["O", 0.9923, 0.4927, 0.962], ["Si", 0.7359, 0.0234, 0.7474], ["O", 0.6798, 0.8515, 0.6532], ["O", 0.6678, 0.8609, 0.9618], ["Si", 0.4729, 0.1732, 0.879], ["O", 0.1354, 0.0746, 0.6966], ["Al", 0.9896, 0.907, 0.8889], ["O", 0.032, 0.0077, 0.9633], ["Si", 0.2556, 0.5338, 0.8907], ["Al", 0.885, 0.7932, 0.7881], ["Al", 0.7821, 0.0499, 0.8743], ["N", 0.3846, 0.0069, 0.8611], ["O", 0.5166, 0.2849, 0.7445], ["N", 0.8525, 0.6547, 0.6535], ["O", 0.0324, 0.8127, 0.8552], ["O", 0.7362, 0.0171, 0.7055], ["Si", 0.3075, 0.5884, 0.8374], ["O", 0.524, 0.5136, 0.6519], ["O", 0.2696, 0.9636, 0.7453], ["O", 0.8263, 0.6679, 0.9628], ["Si", 0.4971, 0.1621, 0.9489], ["Si", 0.834, 0.4783, 0.7859], ["N", 0.3321, 0.3224, 0.7092], ["O", 0.2941, 0.7992, 0.7016], ["O", 0.9862, 0.9918, 0.6487], ["O", 0.7072, 0.0078, 0.9097], ["Al", 0.9802, 0.0371, 0.8297], ["O", 0.6735, 0.5251, 0.7065], ["O", 0.1423, 0.9889, 0.9116], ["O", 0.3377, 0.6489, 0.964], ["Al", 0.5558, 0.5764, 0.8972], ["Si", 0.353, 0.6897, 0.689], ["Al", 0.6826, 0.286, 0.7378], ["Si", 0.2387, 0.2286, 0.6773], ["O", 0.1645, 0.8549, 0.9624], ["N", 0.8358, 0.1651, 0.9617], ["O", 0.4491, 0.7341, 0.8214], ["O", 0.1772, 0.1163, 0.8439], ["O", 0.9797, 0.2855, 0.6996], ["N", 0.3837, 0.5356, 0.9133], ["Si", 0.3002, 0.2922, 0.8525], ["Si", 0.9171, 0.638, 0.8435], ["O", 0.1153, 0.4936, 0.9106], ["O", 0.7947, 0.8626, 0.8197], ["O", 0.6343, 0.3329, 0.6516], ["O", 0.8362, 0.3491, 0.9107], ["N", 0.5056, 0.0258, 0.6537], ["Si", 0.6859, 0.8464, 0.6895], ["Al", 0.8341, 0.6776, 0.7256], ["O", 0.6286, 0.9203, 0.8525], ["O", 0.1478, 0.3744, 0.7604], ["O", 0.7508, 0.5803, 0.8507], ["O", 0.0168, 0.2033, 0.8117], ["Al", 0.332, 0.1467, 0.7289], ["N", 0.8146, 0.8184, 0.7036], ["Si", 0.6207, 0.7661, 0.8334], ["O", 0.5179, 0.7467, 0.7002], ["Al", 0.2229, 0.9699, 0.8406], ["O", 0.8157, 0.4798, 0.7494], ["O", 0.6248, 0.2819, 0.8629], ["O", 0.3834, 0.2656, 0.8805], ["Al", 0.5123, 0.429, 0.7267], ["O", 0.2024, 0.3642, 0.963], ["O", 0.7539, 0.6938, 0.7602], ["Al", 0.0621, 0.1781, 0.773], ["Si", 0.8186, 0.647, 0.9268], ["O", 0.348, 0.6936, 0.6526], ["O", 0.488, 0.5084, 0.965], ["O", 0.4172, 0.3609, 0.8261], ["Al", 0.6755, 0.5155, 0.6672], ["O", 0.1614, 0.6353, 0.7568], ["N", 0.4101, 0.1128, 0.6959], ["O", 0.5141, 0.0229, 0.9628], ["O", 0.8233, 0.1611, 0.6524], ["Al", 0.9788, 0.9248, 0.6834], ["Al", 0.0124, 0.6584, 0.6694], ["Al", 0.8022, 0.349, 0.8733], ["O", 0.4562, 0.5384, 0.7475], ["Al", 0.1607, 0.7736, 0.7348], ["O", 0.9186, 0.6507, 0.8052], ["Al", 0.4375, 0.8688, 0.8576], ["Si", 0.7226, 0.0173, 0.9453], ["N", 0.2986, 0.6811, 0.8678], ["Si", 0.9726, 0.4841, 0.9261], ["O", 0.2387, 0.9427, 0.8031], ["O", 0.0247, 0.9754, 0.796], ["O", 0.9454, 0.5027, 0.8516], ["O", 0.204, 0.1387, 0.7614], ["N", 0.2304, 0.527, 0.7016]]}, "structure_after_r2scan": {"lattice_angstrom": [[9.228, 5.328, 0.0], [-9.228, 5.328, 0.0], [0.0, 0.0, 44.53]], "sites_fractional": [["Si", 0.0033, 0.4951, 0.617], ["Si", 0.1668, 0.8354, 0.6143], ["Si", 0.9961, 0.9977, 0.6133], ["Si", 0.1659, 0.3277, 0.6172], ["Si", 0.336, 0.6709, 0.616], ["Si", 0.3285, 0.1704, 0.6139], ["Si", 0.5027, 0.5036, 0.6157], ["Si", 0.6689, 0.8363, 0.6163], ["Si", 0.5022, 0.0041, 0.616], ["Si", 0.6608, 0.3314, 0.6138], ["Si", 0.8384, 0.6665, 0.6156], ["Si", 0.8314, 0.165, 0.6156], ["C", 0.1668, 0.667, 0.602], ["C", 0.3331, 0.0024, 0.6018], ["C", 0.1629, 0.1654, 0.6001], ["C", 0.3326, 0.5005, 0.6031], ["C", 0.5017, 0.8356, 0.602], ["C", 0.4975, 0.3348, 0.6003], ["C", 0.6704, 0.67, 0.6019], ["C", 0.8308, 0.0007, 0.6007], ["C", 0.6673, 0.1684, 0.6013], ["C", 0.8339, 0.4961, 0.6019], ["C", 0.001, 0.8328, 0.6005], ["C", 0.0008, 0.3304, 0.6024], ["Si", 0.1665, 0.6665, 0.5592], ["Si", 0.333, 0.0002, 0.559], ["Si", 0.1659, 0.1669, 0.5584], ["Si", 0.3331, 0.4999, 0.5597], ["Si", 0.5005, 0.8337, 0.5593], ["Si", 0.4994, 0.3338, 0.5584], ["Si", 0.6675, 0.6676, 0.5593], ["Si", 0.8324, 0.0001, 0.5587], ["Si", 0.6669, 0.167, 0.5588], ["Si", 0.8336, 0.4989, 0.5592], ["Si", 0.0001, 0.8329, 0.5585], ["Si", 0.0002, 0.3327, 0.5594], ["C", 0.1667, 0.5, 0.5449], ["C", 0.3333, 0.8333, 0.5449], ["C", 0.1667, 1.0, 0.5449], ["C", 0.3333, 0.3333, 0.5449], ["C", 0.5, 0.6667, 0.5449], ["C", 0.5, 0.1667, 0.5449], ["C", 0.6667, 0.5, 0.5449], ["C", 0.8333, 0.8333, 0.5449], ["C", 0.6667, 1.0, 0.5449], ["C", 0.8333, 0.3333, 0.5449], ["C", 0.0, 0.6667, 0.5449], ["C", 0.0, 0.1667, 0.5449], ["Si", 0.1667, 0.5, 0.5023], ["Si", 0.3333, 0.8333, 0.5023], ["Si", 0.1667, 1.0, 0.5023], ["Si", 0.3333, 0.3333, 0.5023], ["Si", 0.5, 0.6667, 0.5023], ["Si", 0.5, 0.1667, 0.5023], ["Si", 0.6667, 0.5, 0.5023], ["Si", 0.8333, 0.8333, 0.5023], ["Si", 0.6667, 1.0, 0.5023], ["Si", 0.8333, 0.3333, 0.5023], ["Si", 0.0, 0.6667, 0.5023], ["Si", 0.0, 0.1667, 0.5023], ["C", 0.1667, 0.6667, 0.4882], ["C", 0.3333, 0.0, 0.4882], ["C", 0.1667, 0.1667, 0.4882], ["C", 0.3333, 0.5, 0.4882], ["C", 0.5, 0.8333, 0.4882], ["C", 0.5, 0.3333, 0.4882], ["C", 0.6667, 0.6667, 0.4882], ["C", 0.8333, 0.0, 0.4882], ["C", 0.6667, 0.1667, 0.4882], ["C", 0.8333, 0.5, 0.4882], ["C", 0.0, 0.8333, 0.4882], ["C", 0.0, 0.3333, 0.4882], ["Si", 0.1667, 0.6667, 0.4458], ["Si", 0.3333, 0.0, 0.4458], ["Si", 0.1667, 0.1667, 0.4458], ["Si", 0.3333, 0.5, 0.4458], ["Si", 0.5, 0.8333, 0.4458], ["Si", 0.5, 0.3333, 0.4458], ["Si", 0.6667, 0.6667, 0.4458], ["Si", 0.8333, 0.0, 0.4458], ["Si", 0.6667, 0.1667, 0.4458], ["Si", 0.8333, 0.5, 0.4458], ["Si", 0.0, 0.8333, 0.4458], ["Si", 0.0, 0.3333, 0.4458], ["C", 1.0, 0.5, 0.4318], ["C", 0.1667, 0.8333, 0.4318], ["C", 0.0, 0.0, 0.4318], ["C", 0.1667, 0.3333, 0.4318], ["C", 0.3333, 0.6667, 0.4318], ["C", 0.3333, 0.1667, 0.4318], ["C", 0.5, 0.5, 0.4318], ["C", 0.6667, 0.8333, 0.4318], ["C", 0.5, 1.0, 0.4318], ["C", 0.6667, 0.3333, 0.4318], ["C", 0.8333, 0.6667, 0.4318], ["C", 0.8333, 0.1667, 0.4318], ["Si", 1.0, 0.5, 0.3892], ["Si", 0.1667, 0.8333, 0.3892], ["Si", 0.0, 0.0, 0.3892], ["Si", 0.1667, 0.3333, 0.3892], ["Si", 0.3333, 0.6667, 0.3892], ["Si", 0.3333, 0.1667, 0.3892], ["Si", 0.5, 0.5, 0.3892], ["Si", 0.6667, 0.8333, 0.3892], ["Si", 0.5, 1.0, 0.3892], ["Si", 0.6667, 0.3333, 0.3892], ["Si", 0.8333, 0.6667, 0.3892], ["Si", 0.8333, 0.1667, 0.3892], ["C", 0.1667, 0.6667, 0.3751], ["C", 0.3333, 0.0, 0.3751], ["C", 0.1667, 0.1667, 0.3751], ["C", 0.3333, 0.5, 0.3751], ["C", 0.5, 0.8333, 0.3751], ["C", 0.5, 0.3333, 0.3751], ["C", 0.6667, 0.6667, 0.3751], ["C", 0.8333, 0.0, 0.3751], ["C", 0.6667, 0.1667, 0.3751], ["C", 0.8333, 0.5, 0.3751], ["C", 0.0, 0.8333, 0.3751], ["C", 0.0, 0.3333, 0.3751], ["H", 0.1667, 0.6667, 0.351], ["H", 0.3333, 0.0, 0.351], ["H", 0.1667, 0.1667, 0.351], ["H", 0.3333, 0.5, 0.351], ["H", 0.5, 0.8333, 0.351], ["H", 0.5, 0.3333, 0.351], ["H", 0.6667, 0.6667, 0.351], ["H", 0.8333, 0.0, 0.351], ["H", 0.6667, 0.1667, 0.351], ["H", 0.8333, 0.5, 0.351], ["H", 0.0, 0.8333, 0.351], ["H", 0.0, 0.3333, 0.351], ["Si", 0.9984, 0.4967, 0.9988], ["Si", 0.1658, 0.833, 0.9997], ["Si", 0.0028, 0.0006, 0.0002], ["Si", 0.172, 0.3376, 0.9996], ["Si", 0.3337, 0.6652, 0.001], ["Si", 0.3327, 0.1645, 0.9997], ["Si", 0.5003, 0.5016, 0.0019], ["Si", 0.6683, 0.8375, 0.9994], ["Si", 0.5042, 0.0014, 0.0013], ["Si", 0.6624, 0.3282, 0.0003], ["Si", 0.8323, 0.6659, 0.9996], ["Si", 0.8367, 0.1674, 0.9987], ["C", 0.1653, 0.6659, 0.0128], ["C", 0.3348, 0.9987, 0.0141], ["C", 0.1686, 0.1685, 0.0136], ["C", 0.3344, 0.5011, 0.016], ["C", 0.5003, 0.8337, 0.0139], ["C", 0.4985, 0.3326, 0.0141], ["C", 0.6682, 0.6696, 0.0136], ["C", 0.8363, 0.9998, 0.0139], ["C", 0.6687, 0.167, 0.0149], ["C", 0.8314, 0.4975, 0.0127], ["C", 0.9993, 0.8315, 0.0141], ["C", 0.0031, 0.3343, 0.0132], ["Si", 0.1661, 0.6664, 0.056], ["Si", 0.3337, 0.9997, 0.0565], ["Si", 0.1672, 0.1675, 0.0563], ["Si", 0.333, 0.4998, 0.0572], ["Si", 0.5002, 0.8336, 0.0566], ["Si", 0.4991, 0.3326, 0.0566], ["Si", 0.6674, 0.6681, 0.0563], ["Si", 0.834, 0.9997, 0.0562], ["Si", 0.6673, 0.1668, 0.0567], ["Si", 0.8328, 0.4991, 0.056], ["Si", 0.9994, 0.8327, 0.0564], ["Si", 0.0006, 0.3333, 0.0559], ["C", 0.1667, 0.5, 0.0706], ["C", 0.3333, 0.8333, 0.0706], ["C", 0.1667, 1.0, 0.0706], ["C", 0.3333, 0.3333, 0.0706], ["C", 0.5, 0.6667, 0.0706], ["C", 0.5, 0.1667, 0.0706], ["C", 0.6667, 0.5, 0.0706], ["C", 0.8333, 0.8333, 0.0706], ["C", 0.6667, 1.0, 0.0706], ["C", 0.8333, 0.3333, 0.0706], ["C", 0.0, 0.6667, 0.0706], ["C", 0.0, 0.1667, 0.0706], ["Si", 0.1667, 0.5, 0.1131], ["Si", 0.3333, 0.8333, 0.1131], ["Si", 0.1667, 1.0, 0.1131], ["Si", 0.3333, 0.3333, 0.1131], ["Si", 0.5, 0.6667, 0.1131], ["Si", 0.5, 0.1667, 0.1131], ["Si", 0.6667, 0.5, 0.1131], ["Si", 0.8333, 0.8333, 0.1131], ["Si", 0.6667, 1.0, 0.1131], ["Si", 0.8333, 0.3333, 0.1131], ["Si", 0.0, 0.6667, 0.1131], ["Si", 0.0, 0.1667, 0.1131], ["C", 0.1667, 0.6667, 0.1272], ["C", 0.3333, 0.0, 0.1272], ["C", 0.1667, 0.1667, 0.1272], ["C", 0.3333, 0.5, 0.1272], ["C", 0.5, 0.8333, 0.1272], ["C", 0.5, 0.3333, 0.1272], ["C", 0.6667, 0.6667, 0.1272], ["C", 0.8333, 0.0, 0.1272], ["C", 0.6667, 0.1667, 0.1272], ["C", 0.8333, 0.5, 0.1272], ["C", 0.0, 0.8333, 0.1272], ["C", 0.0, 0.3333, 0.1272], ["Si", 0.1667, 0.6667, 0.1696], ["Si", 0.3333, 0.0, 0.1696], ["Si", 0.1667, 0.1667, 0.1696], ["Si", 0.3333, 0.5, 0.1696], ["Si", 0.5, 0.8333, 0.1696], ["Si", 0.5, 0.3333, 0.1696], ["Si", 0.6667, 0.6667, 0.1696], ["Si", 0.8333, 0.0, 0.1696], ["Si", 0.6667, 0.1667, 0.1696], ["Si", 0.8333, 0.5, 0.1696], ["Si", 0.0, 0.8333, 0.1696], ["Si", 0.0, 0.3333, 0.1696], ["C", 1.0, 0.5, 0.1836], ["C", 0.1667, 0.8333, 0.1836], ["C", 0.0, 0.0, 0.1836], ["C", 0.1667, 0.3333, 0.1836], ["C", 0.3333, 0.6667, 0.1836], ["C", 0.3333, 0.1667, 0.1836], ["C", 0.5, 0.5, 0.1836], ["C", 0.6667, 0.8333, 0.1836], ["C", 0.5, 1.0, 0.1836], ["C", 0.6667, 0.3333, 0.1836], ["C", 0.8333, 0.6667, 0.1836], ["C", 0.8333, 0.1667, 0.1836], ["Si", 1.0, 0.5, 0.2262], ["Si", 0.1667, 0.8333, 0.2262], ["Si", 0.0, 0.0, 0.2262], ["Si", 0.1667, 0.3333, 0.2262], ["Si", 0.3333, 0.6667, 0.2262], ["Si", 0.3333, 0.1667, 0.2262], ["Si", 0.5, 0.5, 0.2262], ["Si", 0.6667, 0.8333, 0.2262], ["Si", 0.5, 1.0, 0.2262], ["Si", 0.6667, 0.3333, 0.2262], ["Si", 0.8333, 0.6667, 0.2262], ["Si", 0.8333, 0.1667, 0.2262], ["C", 0.1667, 0.6667, 0.2403], ["C", 0.3333, 0.0, 0.2403], ["C", 0.1667, 0.1667, 0.2403], ["C", 0.3333, 0.5, 0.2403], ["C", 0.5, 0.8333, 0.2403], ["C", 0.5, 0.3333, 0.2403], ["C", 0.6667, 0.6667, 0.2403], ["C", 0.8333, 0.0, 0.2403], ["C", 0.6667, 0.1667, 0.2403], ["C", 0.8333, 0.5, 0.2403], ["C", 0.0, 0.8333, 0.2403], ["C", 0.0, 0.3333, 0.2403], ["H", 0.1667, 0.6667, 0.2644], ["H", 0.3333, 0.0, 0.2644], ["H", 0.1667, 0.1667, 0.2644], ["H", 0.3333, 0.5, 0.2644], ["H", 0.5, 0.8333, 0.2644], ["H", 0.5, 0.3333, 0.2644], ["H", 0.6667, 0.6667, 0.2644], ["H", 0.8333, 0.0, 0.2644], ["H", 0.6667, 0.1667, 0.2644], ["H", 0.8333, 0.5, 0.2644], ["H", 0.0, 0.8333, 0.2644], ["H", 0.0, 0.3333, 0.2644], ["O", 0.5734, 0.6585, 0.8633], ["N", 0.0267, 0.4986, 0.6563], ["O", 0.9158, 0.0019, 0.8695], ["O", 0.8964, 0.0703, 0.7544], ["O", 0.1633, 0.8311, 0.6532], ["Al", 0.5982, 0.4725, 0.8249], ["O", 0.8501, 0.2197, 0.8575], ["O", 0.9491, 0.6174, 0.9166], ["O", 0.6198, 0.8556, 0.7593], ["Si", 0.1039, 0.4873, 0.7772], ["Si", 0.1634, 0.9913, 0.9476], ["Si", 0.5575, 0.175, 0.676], ["O", 0.0205, 0.808, 0.7595], ["O", 0.6743, 0.3977, 0.8016], ["Si", 0.16, 0.9641, 0.7743], ["N", 0.1604, 0.3133, 0.6565], ["Si", 0.8112, 0.1812, 0.6882], ["Al", 0.2715, 0.4314, 0.7302], ["Al", 0.9676, 0.3276, 0.8275], ["O", 0.3149, 0.1851, 0.6502], ["O", 0.5878, 0.6247, 0.8068], ["Si", 0.3509, 0.5123, 0.9506], ["O", 0.6283, 0.3013, 0.9638], ["N", 0.3317, 0.1358, 0.96], ["O", 0.0035, 0.7054, 0.7076], ["O", 0.6861, 0.1357, 0.7551], ["N", 0.2446, 0.4172, 0.8594], ["Al", 0.5833, 0.6807, 0.7684], ["O", 0.6544, 0.5081, 0.9159], ["Si", 0.0961, 0.4088, 0.677], ["O", 0.501, 0.1385, 0.9134], ["N", 0.7073, 0.2488, 0.6983], ["N", 0.9358, 0.4006, 0.7925], ["O", 0.1903, 0.5156, 0.8098], ["O", 0.8178, 0.769, 0.9084], ["Al", 0.3311, 0.9396, 0.6758], ["O", 0.9926, 0.4917, 0.9622], ["Si", 0.7305, 0.017, 0.7476], ["O", 0.6756, 0.8484, 0.6532], ["O", 0.6612, 0.8586, 0.9624], ["Si", 0.4666, 0.1619, 0.879], ["O", 0.1306, 0.0651, 0.6964], ["Al", 0.9741, 0.8925, 0.8897], ["O", 0.0318, 0.0042, 0.9637], ["Si", 0.2594, 0.5331, 0.8912], ["Al", 0.88, 0.7873, 0.7882], ["Al", 0.7737, 0.0426, 0.8758], ["N", 0.3788, 0.9973, 0.861], ["O", 0.5108, 0.278, 0.7446], ["N", 0.8518, 0.6535, 0.6538], ["O", 0.0222, 0.8042, 0.8557], ["O", 0.7321, 0.0125, 0.7056], ["Si", 0.3037, 0.5802, 0.8376], ["O", 0.5233, 0.5105, 0.652], ["O", 0.265, 0.9565, 0.7459], ["O", 0.8249, 0.664, 0.963], ["Si", 0.4958, 0.158, 0.9485], ["Si", 0.8286, 0.4714, 0.7863], ["N", 0.3252, 0.3147, 0.7095], ["O", 0.2884, 0.7932, 0.7017], ["O", 0.9831, 0.9881, 0.6488], ["O", 0.6922, 0.002, 0.9106], ["Al", 0.9737, 0.0295, 0.8305], ["O", 0.6686, 0.5179, 0.7067], ["O", 0.1273, 0.9718, 0.9121], ["O", 0.3377, 0.6484, 0.9644], ["Al", 0.5736, 0.5955, 0.8991], ["Si", 0.3485, 0.6848, 0.689], ["Al", 0.6767, 0.2788, 0.738], ["Si", 0.2329, 0.2209, 0.6774], ["O", 0.1622, 0.8489, 0.9628], ["N", 0.831, 0.1602, 0.9616], ["O", 0.4465, 0.73, 0.8219], ["O", 0.1693, 0.1087, 0.8444], ["O", 0.9757, 0.2818, 0.6999], ["N", 0.3922, 0.5432, 0.9137], ["Si", 0.2965, 0.2845, 0.8536], ["Si", 0.9107, 0.6299, 0.8437], ["O", 0.1186, 0.4913, 0.9114], ["O", 0.7909, 0.8552, 0.8198], ["O", 0.6334, 0.3297, 0.6519], ["O", 0.8378, 0.3461, 0.9112], ["N", 0.5024, 0.0222, 0.6538], ["Si", 0.6818, 0.8425, 0.6895], ["Al", 0.8276, 0.673, 0.7255], ["O", 0.6256, 0.9161, 0.8525], ["O", 0.1419, 0.3662, 0.7608], ["O", 0.7451, 0.5716, 0.8513], ["O", 0.0087, 0.1953, 0.8123], ["Al", 0.3267, 0.1394, 0.7291], ["N", 0.8096, 0.8136, 0.7036], ["Si", 0.6176, 0.7616, 0.8336], ["O", 0.5138, 0.7436, 0.7003], ["Al", 0.2164, 0.9629, 0.8413], ["O", 0.8097, 0.4709, 0.7498], ["O", 0.6195, 0.2727, 0.8635], ["O", 0.3726, 0.2479, 0.8814], ["Al", 0.5061, 0.4215, 0.7267], ["O", 0.2054, 0.3646, 0.9629], ["O", 0.7486, 0.687, 0.7604], ["Al", 0.0561, 0.1688, 0.7738], ["Si", 0.8109, 0.6328, 0.9275], ["O", 0.3451, 0.691, 0.6527], ["O", 0.4896, 0.5093, 0.9654], ["O", 0.414, 0.35, 0.8273], ["Al", 0.6739, 0.5125, 0.6673], ["O", 0.1544, 0.6277, 0.757], ["N", 0.4066, 0.1068, 0.6963], ["O", 0.5228, 0.0194, 0.962], ["O", 0.8204, 0.1582, 0.6526], ["Al", 0.9736, 0.9149, 0.6828], ["Al", 0.0108, 0.6547, 0.6696], ["Al", 0.7968, 0.3427, 0.8741], ["O", 0.4504, 0.5308, 0.7478], ["Al", 0.1545, 0.7671, 0.7351], ["O", 0.9126, 0.6441, 0.8055], ["Al", 0.4331, 0.8605, 0.8566], ["Si", 0.7015, 0.0151, 0.9467], ["N", 0.295, 0.6749, 0.8675], ["Si", 0.9747, 0.4811, 0.9264], ["O", 0.229, 0.9332, 0.8038], ["O", 0.0185, 0.9709, 0.7958], ["O", 0.9392, 0.4949, 0.8519], ["O", 0.1996, 0.1318, 0.7617], ["N", 0.2268, 0.5217, 0.7016]]}, "definitions": "The barrier for holes is the channel's valence edge less the insulator's, and that for electrons is the insulator's conduction edge less the channel's. By our own rule, the glass's valence edge passes over one filled level for every 20 anions, which in oxides usually puts it 0.2 to 0.7 eV under the highest, and with nitrogen can put it further. Its conduction edge passes over up to as many empty levels that are spread over fewer than ten atoms.", "run_times": ["r²SCAN and HSE06 on the channel's crystal (8 atoms): 8 s on 16 vCPUs (Intel Xeon).", "melt, quench and vibrations of the glass with PET-MAD, 6 runs (124 atoms): 2,225 to 3,241 s each on 4 vCPUs (AMD EPYC).", "r²SCAN relaxation of the glass in the DFT code, 6 runs (124 atoms): 115 to 308 s each on 16 vCPUs (AMD EPYC, Intel Xeon).", "levels of the glass in the DFT code, once with HSE06 and twice with dielectric-dependent PBE0, 6 runs (124 atoms): 202 to 381 s each on 16 vCPUs (AMD EPYC, Intel Xeon).", "melt and quench of the insulator on the channel with PET-MAD, 10 runs (293 atoms): 526 to 2,030 s each on 16 vCPUs (AMD EPYC, Intel Xeon).", "r²SCAN relaxation of the stack in the DFT code, 10 runs (389 atoms): 219 to 579 s each on 16 vCPUs (Intel Xeon)."]}